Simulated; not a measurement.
{"formula": "MgNbIrZn", "space_group": "F-43m", "property": "orbital make-up of the electronic states", "method": {"name": "r²SCAN, with Löwdin's projections of the states", "program": "our DFT code", "known_error": "In our tests on 61 crystals, our DFT code and VASP agreed within 0.05 eV on a centre and 1 point on a share nine times in ten, but another choice of orbitals often changes a share by 10 to 60% of itself, and typically moves a centre by 0.1 eV, or by 0.3 for an early metal's d and 0.7 for a metal's p."}, "notes": ["Our DFT code projects the states on free atoms' orbitals, made orthogonal by Löwdin's method, and our own script averages over energy, so counts and shares are approximate.", "A shell's centre is the mean energy of the middle 80% of its filled states, over all its element's atoms, and its marks are the means around their 10% and 90% points. Its count includes its share of the bonds, so a formally empty shell has one too.", "In our tests against measurement (in arXiv:1505.05245 and arXiv:2007.11150), r²SCAN put the d states of Zn and Cd 1.6 to 3.2 eV too high.", "Energies are from the valence-band top, and states are counted down to −12 eV, or −17 for Nb 4d and Zn 3d. A shell may have gaps between its marks, so its centre is a mean and needn't be a level. Weight in a distant band can pull a mark far out, and the centre too.", "The shares of the highest filled and the lowest empty state are means over any states that are degenerate with them. Those within 0.3 eV can differ, since a flatter band nearby can outweigh that state.", "The rest of the states lies in shells that aren't named, such as most elements' outer s, or in no orbital, as between the atoms. Most metals' empty p shells aren't projected on, so their neighbours' counts and shares take in part of that weight.", "These states are calculated without spin–orbit coupling, which would split Ir 5d.", "The remaining notes are on the crystal's structure and ground state.", "In an intermetallic compound, boride, carbide or silicide of a transition metal, the gap in r²SCAN can be too wide as well as too narrow."], "values": {"filled_shells": {"Nb 4d": {"electrons_per_atom": 4.8, "centre_eV": -2.47, "lower_mark_eV": -5.3, "upper_mark_eV": -0.5}, "Ir 5d": {"electrons_per_atom": 8.2, "centre_eV": -3.12, "lower_mark_eV": -4.5, "upper_mark_eV": -1.6}, "Zn 3d": {"electrons_per_atom": 10.0, "centre_eV": -7.55, "lower_mark_eV": -7.7, "upper_mark_eV": -7.4}}, "shares_within_0.3_eV_of_the_valence_band_top_percent": {"Nb 4d": 62, "Ir 5d": 24, "Zn 3d": 1, "the rest": 13}, "shares_within_0.3_eV_of_the_conduction_band_bottom_percent": {"Ir 5d": 48, "Nb 4d": 26, "the rest": 26}, "shares_of_the_highest_filled_state_percent": {"Nb 4d": 59, "Ir 5d": 30, "Zn 3d": 1, "the rest": 10}, "shares_of_the_lowest_empty_state_percent": {"Ir 5d": 67, "Nb 4d": 13, "the rest": 20}}, "structure": {"cell": {"a": 6.298}, "sites": [["Mg", "4a", 0, 0, 0], ["Nb", "4b", 0.5, 0.5, 0.5], ["Ir", "4c", 0.25, 0.25, 0.25], ["Zn", "4d", 0.75, 0.75, 0.75]], "relaxed_in": "r²SCAN", "starting_structure": "a calculated one from the Open Quantum Materials Database"}, "ground_state": {"method": "r²SCAN", "program": "our DFT code", "energy_above_hull_meV_per_atom": 50, "magnetic_order": "none"}, "run_times": {"this_property": ["Our DFT code, r²SCAN single point with density of states (4 atoms, 8×8×8 k-mesh, 15×15×15 k-mesh for the density of states): 11 s on 4 vCPUs (AMD EPYC)."]}}